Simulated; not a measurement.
{"formula": "SrAg2SiS4", "space_group": "I222", "property": "point defect", "of": {"defect": "interstitial H"}, "method": {"name": "HSE06 supercell at one k-point, with the atoms held where r²SCAN left them after a search in PBEsol, and corrected for its size", "program": "VASP 6.6.1, with our DFT code for the band gap and the permittivities, and pydefect 0.10.1 for the correction", "known_error": "Hydrogen's levels were 0.09 eV from measured ones on average in eight semiconductors."}, "notes": ["Charges from +1 to −1 were calculated, in a supercell of 48 atoms whose images lie 10.2 Å apart. There, at one mean-value k-point, away from Γ, VASP relaxed twelve defect structures with PBEsol, and then, with r²SCAN, the best at each charge that the defect held. A relaxation stops, often at its first step in the second functional, once it is predicted to gain under 4 meV more in the first or 8 meV in the second, and that gain is counted. One that runs out of steps may have up to 50 meV left. The size correction (after Kumagai and Oba) uses a static permittivity of 10.4 to 14.7 by axis.", "Only its likeliest places were calculated, so a lower one may have been missed. Only the nearest neighbours are listed, so longer bonds may be left out.", "The remaining notes are on the crystal's structure and ground state.", "r²SCAN puts Cu's and Ag's filled d levels too high, so such a compound's gap is typically 0.6 to 1.1 eV too narrow, and can close."], "structure": {"cell": {"a": 6.747, "b": 6.841, "c": 7.626}, "sites": [["Ag", "4i", 0, 0, 0.2966], ["Sr", "2b", 0.5, 0, 0], ["Si", "2d", 0, 0.5, 0], ["S", "8k", 0.1827, 0.3164, 0.8422]], "relaxed_in": "r²SCAN", "starting_structure": "a calculated one, made by putting other elements into a structure from the Materials Project or the Crystallography Open Database and relaxing it with the learned potential PET-OMat"}, "values": {"host_band_gap_eV": 1.71, "stable_charges": [1, -1], "transition_levels": [{"charges": "+1/-1", "above_valence_band_eV": 0.48, "below_conduction_band_eV": 1.23}]}, "ground_state": {"method": "r²SCAN", "program": "our DFT code", "energy_above_hull_meV_per_atom": 0, "magnetic_order": "none"}, "notes_on_the_results": {"notes": ["VASP then ran HSE06 on three of the defect's structures and on the perfect cell, with the atoms held. Those are the states that were stable in r²SCAN or might become so, and the hybrid hasn't tested any other charge. The valence-band top is the perfect cell's highest level, moved by r²SCAN's step from its k-point to the true top, and the gap of 1.7 eV is HSE06's by our DFT code.", "As the Fermi level rises through the gap, the defect's charge goes from +1 to −1. (+1/−1) lies 0.48 eV above the valence-band top and 1.23 eV below the conduction-band bottom. It takes more than one electron at once (negative U), and there the charge 0 lies 0.44 eV higher.", "Counting from the valence-band top, the study from r²SCAN's energies, in the same gap, has (+1/−1) at 0.42 eV.", "At a charge of +1, it has 1 S at 1.36 Å. At a charge of −1, it has 2 Ag at 1.84 Å and 1 Sr at 2.47 Å."]}, "run_times": {"this_property": ["Our DFT code, r²SCAN single point (8 atoms, 4×4×4 k-mesh): 5 s on 4 vCPUs (AMD EPYC).", "Our DFT code, HSE06 single point (8 atoms, 96 k-points): 4.3 min on 16 vCPUs (AMD EPYC).", "Our DFT code, r²SCAN single point with band energies (8 atoms, 108 k-points, bands at 4 k-points): 11 s on 4 vCPUs (AMD EPYC).", "Our DFT code, r²SCAN DFPT Γ-point phonons, permittivity and Born charges with their ground state (8 atoms, 96 k-points, further k-points of its own for the field's response): 96 s on 4 vCPUs (Intel Xeon Platinum 8488C).", "pydefect, finite-size charge corrections, 14 runs: 2 to 3 s each on 4 vCPUs (AMD EPYC), summing to 32 s.", "Its runs, timed or not, include those on the perfect crystal, and the semilocal search for the defect's structures."]}}